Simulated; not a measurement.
{"formula": "K2Cd3Ge2S8", "space_group": "C2", "property": "spin–orbit splittings at the band edges", "method": {"name": "r²SCAN with spin–orbit coupling", "program": "dft", "known_error": "In our tests on 11 semiconductors with no atom heavier than tellurium, r²SCAN's split-off energies were typically 5% under the measured ones (in Carrier and Wei, arXiv:cond-mat/0403409), while its gaps are usually too narrow, and its spin splittings have had only one test against measurement (Sakano et al., arXiv:1205.3005)."}, "notes": ["The bands, and so the gap, were made self-consistent with spin–orbit coupling, with no atom moved.", "Coordinates of k are in the reciprocal axes of the conventional cell.", "The remaining notes are on the crystal's structure and ground state.", "The gap in r²SCAN+rVV10 is typically 20 to 30% too narrow, by our tests."], "values": {"r²SCAN_gap_without_the_coupling_eV": 2.28, "r²SCAN_gap_with_the_coupling_eV": 2.28, "valence_top_at": "zone-boundary point k = (1, 0, 0)", "conduction_bottom_at": "Γ", "valence_spin_splitting_meV": 0, "valence_spin_splitting_coefficient_α_eV_Å": 0.07, "conduction_spin_splitting_meV": 0, "conduction_spin_splitting_coefficient_α_eV_Å": "under 0.05"}, "structure": {"cell": {"a": 9.34, "b": 8.356, "c": 9.532, "beta": 92.57}, "sites": [["K", "4c", 0.2204, 0, 0.7202], ["Cd", "2a", 0, 0.2677, 0], ["Cd", "2a", 0, 0.732, 0], ["Cd", "2b", 0, 0.666, 0.5], ["Ge", "4c", 0.2378, 0.479, 0.7598], ["S", "4c", 0.0347, 0.3463, 0.749], ["S", "4c", 0.0682, 0.8244, 0.2482], ["S", "4c", 0.2458, 0.1077, 0.0357], ["S", "4c", 0.2505, 0.6415, 0.5781]], "relaxed_in": "r²SCAN+rVV10", "starting_structure": "a calculated one from the Open Quantum Materials Database"}, "ground_state": {"method": "r²SCAN+rVV10", "program": "dft", "energy_above_hull_meV_per_atom": 21, "magnetic_order": "none"}, "notes_on_the_results": {"notes": ["Without the coupling, neither edge is a threefold level that lies clear of the other bands, so no split-off energy is given.", "Spins at the valence edge: the band's two branches lie within 1 meV of each other. Near the zone-boundary point k = (1, 0, 0) they part by 2αk, with a linear coefficient α of 0.07 eV Å across [0 1 0] and next to nothing along it. The spins turn the opposite way to k as k goes round the point, in Dresselhaus's pattern. Their component along any one axis makes up at most 58% of their squared length, with each direction of k weighted by its splitting squared. Rashba's pattern makes up 1% of the spins' squared length, with the same weights.", "Spins at the conduction edge: the band's two branches lie within 1 meV of each other. Near Γ they have no splitting that is linear in k, or one with a coefficient under 0.05 eV Å. The fit gives about 0.033, which is too small to be resolved here."]}, "run_times": {"this_property": ["r²SCAN single point, 2 runs (15 atoms): 17 s (30 k-points) and 39 s (100 k-points) on 4 vCPUs (Intel Xeon).", "r²SCAN single point with band energies (15 atoms, 30 k-points, bands at 79 k-points): 21 s on 16 vCPUs (Intel Xeon).", "r²SCAN single point with band energies (15 atoms, 30 k-points, bands at 19 k-points): 18 s on 4 vCPUs (Intel Xeon).", "r²SCAN+SOC single point with band energies (15 atoms, 30 k-points, with a search for the band edges over many further k-points): 93 s on 16 vCPUs (Intel Xeon).", "Together these used 35 vCPU-minutes."]}}